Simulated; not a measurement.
{"formula": "Ti6PtBi", "space_group": "Pm-3", "property": "magnetic ground state among collinear orders", "method": {"name": "r²SCAN", "program": "dft", "known_error": "On metals with no moment on V to Ni or in an f shell in our tests, it told rightly whether a magnet has a net moment or is an antiferromagnet in 4 of 7, gave moments to 7 of 18 that have no magnetic order, and made weak magnets' moments several times too large. Its competing phases and elements may have used any of our builds. Put on one zero, their energies agreed within 0.13 meV per atom in nine of ten, but about one magnetic run in fifty ended in another state."}, "notes": ["The moments are spins alone, and a site's is that within a sphere whose radius is about 0.4 of its atom's shortest bond.", "The values with spin–orbit coupling rest on a further run, with no atom moved and the spins started along c. All the others leave it out."], "caution": "Some of these results are doubtful; see the notes after them.", "values": {"magnetic_order": "antiferromagnetic", "kind_of_order_is_decided_in_this_method": false, "net_moment_μB_per_formula_unit": 0.0, "site_moments_μB": {"Ti": [0.29, -0.29, 0.03, -0.03, 0.0]}, "with_spin_orbit": {"sizes_of_spin_moments_μB": {"Ti": {"from": 0.0, "to": 0.3}}}, "without_it_on_the_same_k_points": {"sizes_of_spin_moments_μB": {"Ti": {"from": 0.0, "to": 0.3}}}, "list_of_orders": [{"order": "the ground state's order (spins opposed in all of the Ti–Ti pairs at 2.70 Å)", "energy_meV_per_magnetic_atom": -2.8}, {"order": "spins opposed in all of the Ti–Ti pairs at 2.70 Å and half at 3.15 Å", "energy_meV_per_magnetic_atom": -1.6}, {"order": "no moments", "energy_meV_per_magnetic_atom": 0}]}, "structure": {"cell": {"a": 5.15}, "sites": [["Ti", "6f", 0.2372, 0, 0.5], ["Pt", "1a", 0, 0, 0], ["Bi", "1b", 0.5, 0.5, 0.5]], "relaxed_in": "r²SCAN", "starting_structure": "a calculated one from the Open Quantum Materials Database"}, "ground_state": {"method": "r²SCAN", "program": "dft", "energy_above_hull_meV_per_atom": 22}, "notes_on_the_results": {"notes": ["By their coarse meshes of k-points, the list's energies can be several meV off.", "The magnetic order is undecided, since the lowest states are too close to rank with confidence. The values are for one of them. Spins are parallel out to 2.44 Å, and opposed in all of the Ti–Ti pairs at 2.71 Å. The spins form (110) layers 1.7 to 1.9 Å apart, two up and two down. Only some starts reach its moments, and DFT often gives such a metal moments that the real one lacks, so this one's may not be real.", "This is the lowest state found from 11 collinear starts. The list's distances and energies, per magnetic atom, are from rougher runs with fewer k-points, on the structure relaxed from parallel spins. With the two compared states relaxed and with the full k-points, this state lies 3.0 meV per magnetic atom below the state without moments. The atoms that count as magnetic here are 1/3 of the Ti."]}}